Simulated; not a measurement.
{"what": "The least recoil energy that knocks HfBr off a surface, as in sputtering and in the ion step of plasma atomic layer etching", "surface": "hydroxylated monoclinic HfO₂(001), with 7.6 bridging OH per nm², then modified (OH replaced by Br: 2 in the cell, or 1.9 per nm²)", "kick": "It's given to the group HfBr, led by its Hf, along the outward normal. All its atoms get the same velocity, whereas a real collision usually hits one. Of a recoil of the Hf alone, only 69% would be the motion of the group as a whole, so its threshold could be quite different.", "series": "Other records change the material, its ending, the modifier, its coverage, the kicked atoms or the angle.", "method": "Born–Oppenheimer molecular dynamics in plane-wave PAW DFT, with r²SCAN in VASP, a cutoff of 400 eV and no dipole correction. It has Γ alone, Gaussian smearing of 0.08 eV, whose free energy it follows, and the PAW files Br, H, Hf_pv and O.", "search": "The kicked atoms are given one common velocity, and the rest start still, at 0 K. Velocity Verlet moves them on VASP's forces, with no thermostat and a time step that keeps each move under about 0.1 Å. As bonds stretch, the electrons are solved again from spin-polarised starts, and a lower state is taken. A trial near the threshold then goes back to about where that state became the lower. The energy that it still gains is added to the outward motion of the kicked atoms and their ligands. A trial ends once the leading atom has turned back, or has come clear, with whatever it carries, by 2.5 Å more than the covalent radii's sum and at least 4 Å, or by 0.8 Å less once it's over the whole slab and pulled by under 0.2 eV/Å. One that does neither in 1.6 ps or 700 steps, or that nears the slab's next image, counts as not leaving. One that is clear counts as leaving if it has energy to spare. That is its kinetic energy along the normal, less the binding that remains and the numerical drift of the total energy, of which a hot molecule, or one with atoms that weren't kicked, is charged only its rise's share. The binding comes from the slab and the fragment calculated apart, each neutral and as it stands. Kicks are tried until one that takes it off and one that doesn't lie within 6%. That assumes that a stronger kick never does less, which can fail where the atom runs into others or can take them with it. Where that seemed likely, a weaker kick was tried too.", "limits": "This is one site and one direction, and counts only the first flight. What leaves is taken to be neutral, and the electrons stay in their lowest state that was found. Their total spin is free to change, which a real flight may be too quick for, and would then cost more. There are no vibrations, which would spread the threshold, and no spin–orbit coupling, which would lower it for a heavy open-shell atom. It isn't the ion energy at which sputtering begins, since an ion passes on only part of its energy, and that has to be turned outwards.", "check_against_measurements": "Three thresholds in r²SCAN were checked against electron-beam damage. A threshold's largest part is the energy to free an atom, which was checked by 24 elements' cohesive energies, without zero-point or spin–orbit terms. In r²SCAN those are a mean of 0.36 eV (6%) off, and the differences between elements 0.51 eV (25%), of which 94% have the right sign. The three thresholds meet the marks that were set beforehand, and those differences miss theirs, of 20%. Neither check has a surface of this sort, so it's unchecked.", "slab": "Hf₃₂Br₂H₁₄O₇₀, over 106 Å². The slab was cut from the bulk crystal, with 4 trilayers, of which the lowest is held. Water was split on it, at places that were sought with the learned potential PET-MAD and ranked in r²SCAN+rVV10. Its back has the same ending, which is held too. The modified layer is the lowest, in r²SCAN+rVV10 in our DFT code, of those that learned potentials proposed after 7,046 trial structures. A plasma leaves a layer that is less ordered, and often thicker. Its lattice is r²SCAN+rVV10's, from our DFT code. Its free atoms were relaxed in r²SCAN in VASP, to a largest force of 0.04 eV/Å.", "threshold_in_r²SCAN": {"eV": 18.4, "between_eV": [17.94, 18.83], "found": "as the middle of those two kicks, to within 2.4%", "the_Hf_leaves_just_above_it_as": "HfBrO(OH)"}, "the_kicked_atoms": {"about": "In r²SCAN, before the kick. Bonds are judged by distance, up to 1.25 times the covalent radii's sum, but none is counted between a compound's cations, and only one for an H on a non-metal. Bader's charges scatter by about 0.1 e between like atoms.", "kicked_mass_Da": 258.4, "depth_of_the_Hf_under_the_highest_atom_Å": 2.43, "bonds_to_the_rest_Å": {"Hf–O": [1.97, 2.0, 2.08, 2.19, 2.27]}, "bonds_within_the_group_Å": {"Hf–Br": [2.63]}, "in_the_way": "Going straight, a kicked Hf would pass 2.08 Å from H 114. They're 2.77 Å apart at rest, and their covalent radii sum to 2.06. That atom is carried off too.", "Bader_charges_e": {"the_kicked_Hf": 2.55, "the_whole_group": 1.88, "mean_of_the_atoms_that_hold_it": {"O": -1.32}}, "the_slab's_gap_on_these_k_points_eV": 4.01}, "frozen_removal_energy": {"about": "The energy to take the kicked atoms far away with every atom frozen, theirs and the slab's, as single points on the r²SCAN structure. The slab and the free atoms are each neutral, and each the lowest that a few starting spins led to. The other methods start from r²SCAN's electronic states, and only rVV10 has long-range dispersion. Nothing relaxes, so it's more than a desorption energy.", "eV": {"r²SCAN": 19.89, "r²SCAN+rVV10": 20.36, "PBEsol": 19.82, "RPBE": 17.51, "HSE06": 19.78}, "the_methods": "agree that it costs energy", "spread_eV": 2.84, "spread_%_of_r²SCAN's": 14.3, "moments_in_r²SCAN_μB": {"free HfBr": 1, "the slab that is left": 3.0}}, "trials_in_r²SCAN": [{"kick_eV": 16.88, "outcome": "the Hf turned back", "after_fs": 698, "steps_calculated": 673, "highest_rise_of_the_group's_centre_Å": 5.5, "drift_of_the_total_energy_%_of_the_kick": 14.1}, {"kick_eV": 17.94, "outcome": "the Hf turned back", "after_fs": 676, "steps_calculated": 525, "highest_rise_of_the_group's_centre_Å": 5.73, "drift_of_the_total_energy_%_of_the_kick": 10.0}, {"kick_eV": 18.83, "outcome": "HfBrO(OH) leaves", "after_fs": 372, "steps_calculated": 310, "highest_rise_of_the_group's_centre_Å": 6.32, "binding_that_remains_eV": 0.26, "spare_eV": 1.15, "drift_of_the_total_energy_%_of_the_kick": 5.1}, {"kick_eV": 19.77, "outcome": "HfBrO(OH) leaves", "after_fs": 247, "steps_calculated": 198, "highest_rise_of_the_group's_centre_Å": 5.45, "kinetic_energy_along_the_normal_eV": 3.67, "binding_that_remains_eV": 0.32, "spare_eV": 3.14, "drift_of_the_total_energy_%_of_the_kick": 3.5}, {"kick_eV": 21.79, "outcome": "HfBrO(OH) leaves", "after_fs": 217, "steps_calculated": 172, "highest_rise_of_the_group's_centre_Å": 5.62, "kinetic_energy_along_the_normal_eV": 6.73, "binding_that_remains_eV": 0.28, "spare_eV": 6.19, "drift_of_the_total_energy_%_of_the_kick": 3.3}, {"kick_eV": 28.14, "outcome": "HfBrO(OH) leaves", "after_fs": 150, "steps_calculated": 100, "highest_rise_of_the_group's_centre_Å": 5.23, "kinetic_energy_along_the_normal_eV": 14.8, "binding_that_remains_eV": 0.1, "spare_eV": 14.44, "drift_of_the_total_energy_%_of_the_kick": 1.6}], "the_slowest_flight_that_left": {"about": "In r²SCAN, after the kick of 18.83 eV. The rise, the kinetic energy and the pull are along the normal, for the centre of mass of the kicked atoms with any ligands that hung on them, less any that have broken away. Their moment is that within the PAW spheres, which hold only part of it.", "columns": ["fs", "rise_Å", "kinetic_energy_eV", "the_cell's_potential_energy_eV", "pull_back_eV_per_Å", "moment_μB"], "rows": [[14.8, 0.54, 16.8, 1.76, 5.94, 0.0], [28.3, 1.0, 13.94, 3.72, 6.33, 0.0], [44.8, 1.5, 10.95, 5.89, 5.32, 0.0], [64.3, 2.03, 8.6, 7.77, 4.01, 0.0], [85.3, 2.53, 6.67, 8.98, 3.49, 0.0], [109.3, 3.02, 4.76, 9.96, 4.49, 0.0], [137.77, 3.51, 3.48, 10.43, 0.68, 0.0], [170.19, 4.0, 2.62, 10.93, 2.25, 0.0], [208.67, 4.51, 2.25, 12.28, 0.07, 0.0], [247.91, 5.01, 2.3, 12.67, -0.04, 0.0], [288.51, 5.5, 1.65, 13.12, 2.19, 0.0], [339.62, 6.01, 1.14, 12.99, -0.32, 0.0]], "hardest_pull_eV_per_Å": 6.35, "at_a_rise_of_Å": 0.9, "as_HfBrO(OH)_comes_clear": {"angle_from_the_normal_deg": 35, "kinetic_energy_of_its_sideways_motion_eV": 0.82, "kinetic_energy_of_its_rotation_and_vibration_eV": 1.14, "kinetic_energy_of_the_slab_eV": 3.28, "largest_move_of_an_atom_of_the_slab_Å": 2.97}}, "tests_of_the_method": {"The frozen removal energy in r²SCAN on a shifted 2×2 mesh": {"eV": 19.95, "difference_eV": 0.06, "difference_%": 0.3}}, "structure": {"about": "In Å, with atoms counted from 0.", "cell": [[10.179, 0.0, 0.0], [0.0, 10.368, 0.0], [0.0, 0.0, 26.2]], "symbols": ["H", "H", "H", "H", "O", "O", "O", "O", "H", "H", "H", "H", "O", "O", "O", "O", "O", "O", "O", "O", "Hf", "Hf", "Hf", "Hf", "Hf", "Hf", "Hf", "Hf", "O", "O", "O", "O", "O", "O", "O", "O", "O", "O", "O", "O", "Hf", "Hf", "Hf", "Hf", "O", "O", "O", "O", "O", "O", "O", "O", "Hf", "Hf", "Hf", "Hf", "O", "O", "O", "O", "O", "O", "O", "O", "Hf", "Hf", "Hf", "Hf", "O", "O", "O", "O", "O", "H", "Br", "H", "O", "O", "O", "O", "Hf", "Hf", "Hf", "Hf", "O", "O", "O", "O", "O", "O", "O", "O", "Hf", "Hf", "Hf", "Hf", "O", "O", "O", "O", "O", "O", "O", "O", "Hf", "Hf", "Hf", "Hf", "O", "O", "O", "O", "O", "H", "H", "H", "Br", "H"], "positions": [[8.379, 7.145, 2.0], [3.289, 7.146, 2.0], [3.292, 1.962, 2.0], [8.381, 1.962, 2.001], [8.919, 6.507, 2.472], [3.829, 6.508, 2.472], [8.92, 1.324, 2.473], [3.831, 1.323, 2.473], [0.564, 5.377, 2.64], [0.565, 0.193, 2.641], [5.654, 0.192, 2.641], [5.653, 5.374, 2.643], [9.429, 9.07, 2.774], [4.34, 9.07, 2.774], [9.429, 3.885, 2.775], [4.339, 3.886, 2.775], [1.187, 5.975, 3.099], [6.277, 0.791, 3.099], [1.188, 0.791, 3.1], [6.276, 5.973, 3.1], [2.993, 4.966, 3.691], [8.083, 4.966, 3.691], [2.994, 10.15, 3.691], [8.083, 10.15, 3.691], [10.158, 7.59, 3.924], [5.069, 7.59, 3.924], [10.158, 2.406, 3.924], [5.069, 2.406, 3.925], [1.733, 8.621, 4.218], [6.823, 8.621, 4.218], [6.823, 3.437, 4.218], [1.733, 3.438, 4.218], [3.592, 6.409, 5.028], [8.681, 6.409, 5.028], [3.591, 1.225, 5.029], [8.681, 1.225, 5.029], [4.026, 9.073, 5.319], [9.124, 3.888, 5.297], [0.81, 6.844, 5.83], [5.893, 6.846, 5.838], [7.547, 7.965, 6.181], [2.457, 7.961, 6.198], [4.703, 5.404, 6.65], [9.809, 5.389, 6.635], [6.404, 4.296, 6.896], [1.338, 9.48, 6.906], [8.227, 6.509, 7.578], [3.132, 6.523, 7.602], [3.626, 9.034, 7.922], [8.707, 9.017, 7.84], [0.367, 6.057, 8.507], [5.434, 0.866, 8.528], [2.083, 10.16, 8.824], [7.147, 10.135, 8.792], [9.332, 7.535, 9.202], [4.289, 7.561, 9.284], [0.886, 8.645, 9.493], [6.024, 8.606, 9.508], [2.749, 6.425, 10.198], [7.835, 6.405, 10.157], [8.315, 9.092, 10.391], [3.18, 9.12, 10.575], [10.093, 6.893, 11.16], [5.067, 6.938, 11.205], [6.736, 8.069, 11.474], [1.518, 8.054, 11.392], [8.991, 0.098, 11.734], [3.942, 0.219, 11.831], [5.638, 4.413, 11.978], [0.525, 9.529, 12.176], [7.597, 6.503, 12.785], [2.62, 6.903, 12.711], [8.029, 9.062, 12.968], [8.494, 8.427, 13.525], [3.483, -0.709, 14.252], [2.685, 7.041, 13.666], [4.026, 3.889, 5.319], [9.124, -1.297, 5.297], [0.81, 1.66, 5.831], [5.893, 1.661, 5.839], [7.547, 2.781, 6.181], [2.457, 2.778, 6.198], [4.703, 0.219, 6.65], [9.809, 0.205, 6.635], [6.403, -0.89, 6.898], [1.338, 4.297, 6.905], [8.227, 1.325, 7.578], [3.132, 1.339, 7.603], [3.626, 3.849, 7.921], [8.707, 3.832, 7.839], [0.367, 0.872, 8.507], [5.435, -4.317, 8.53], [2.083, 4.976, 8.823], [7.147, 4.951, 8.792], [9.331, 2.35, 9.2], [4.289, 2.375, 9.283], [0.885, 3.461, 9.49], [6.028, 3.416, 9.501], [2.748, 1.24, 10.2], [7.835, 1.221, 10.156], [8.317, 3.908, 10.389], [3.18, 3.936, 10.571], [10.093, 1.708, 11.159], [5.07, 1.75, 11.201], [6.738, 2.881, 11.469], [1.517, 2.87, 11.388], [8.991, -5.086, 11.733], [3.946, -4.967, 11.828], [5.633, -0.771, 11.989], [0.527, 4.345, 12.175], [7.595, 1.318, 12.784], [2.635, 1.74, 12.71], [8.029, 3.877, 12.965], [8.492, 3.244, 13.525], [2.718, 1.906, 13.661], [6.986, 0.68, 13.196], [3.526, -5.884, 14.261], [6.99, 5.867, 13.2]], "held_atoms": [0, 1, 2, 3, 4, 5, 6, 7, 8, 9, 10, 11, 12, 13, 14, 15, 16, 17, 18, 19, 20, 21, 22, 23, 24, 25, 26, 27, 28, 29, 30, 31, 32, 33, 34, 35], "kicked_atoms": [67, 74], "direction_of_the_kick": [0, 0, 1], "moves_of_over_0.2_Å_by_the_end_of_the_trial_at_18.83_eV": {"O 44": [-0.12, -0.17, 0.27], "O 56": [-0.25, 0.05, 0.06], "O 57": [-0.08, 0.06, 0.25], "O 59": [-0.07, -0.15, 0.18], "O 60": [0.03, -0.33, 0.16], "O 61": [-0.19, -0.2, -0.17], "O 62": [0.08, -0.19, -0.05], "Hf 64": [0.05, -0.42, 0.04], "Hf 67": [0.74, 1.02, 6.42], "O 68": [-0.12, 0.35, 0.78], "O 69": [-0.08, -0.23, 0.17], "O 70": [0.14, -0.01, 0.22], "O 71": [-0.16, -0.17, 0.15], "O 72": [-0.78, 0.26, -0.24], "H 73": [-1.54, 1.13, 0.1], "Br 74": [2.0, 3.16, 6.09], "H 75": [-0.36, -0.19, 0.14], "O 89": [-0.22, -0.13, 0.35], "Hf 93": [-0.19, -0.24, 0.37], "Hf 94": [-0.13, -0.2, 0.18], "O 97": [-0.13, -0.09, 0.69], "O 99": [0.06, -0.35, 0.02], "O 100": [-0.19, 0.0, 0.44], "O 101": [0.16, -0.2, 0.23], "O 102": [0.21, -0.49, -0.08], "O 103": [0.65, 0.76, 2.8], "Hf 104": [0.13, 0.29, 1.04], "Hf 105": [0.02, -0.32, -0.06], "Hf 106": [0.2, -0.1, 0.18], "Hf 107": [-0.17, -0.15, 0.24], "O 108": [0.44, 0.95, 6.52], "O 109": [0.01, -0.31, -0.05], "O 110": [0.46, 0.29, -0.2], "O 111": [0.26, -1.47, 5.57], "O 112": [0.34, 0.26, 0.61], "H 113": [0.48, 0.24, 0.45], "H 114": [-0.71, -1.63, 5.03], "H 115": [-0.82, 0.97, 1.06], "Br 116": [-0.74, -0.75, -0.21], "H 117": [0.17, 0.11, 0.39]}}, "run_times": ["r²SCAN relaxation in VASP (118 atoms): 679 s on 32 vCPUs (AMD EPYC).", "single point in VASP (r²SCAN), 8 runs (113 to 118 atoms): 98 to 1,325 s each on 32 vCPUs (AMD EPYC).", "single points of a free atom or molecule in VASP, in several spin states (r²SCAN), 5 runs (2 to 5 atoms): 115 to 279 s each on 16 vCPUs (AMD EPYC, Intel Xeon).", "a leg of a r²SCAN trajectory in VASP, 23 runs (118 atoms): 328 to 4,881 s each on 32 vCPUs (AMD EPYC, Intel Xeon).", "single points in VASP (r²SCAN, r²SCAN+rVV10, PBEsol, RPBE), 2 runs (116 to 118 atoms): 221 to 380 s each on 32 vCPUs (AMD EPYC, Intel Xeon).", "single points of a free atom or molecule in VASP, in several spin states (r²SCAN, r²SCAN+rVV10, PBEsol, RPBE) (2 atoms): 181 s on 16 vCPUs (AMD EPYC).", "r²SCAN single point in VASP, with Bader's charges by critic2 (118 atoms): 107 s on 32 vCPUs (AMD EPYC).", "single points in VASP (r²SCAN, HSE06), 2 runs (116 to 118 atoms): 747 to 1,855 s each on 32 vCPUs (Intel Xeon).", "single points of a free atom or molecule in VASP, in several spin states (r²SCAN, HSE06) (2 atoms): 175 s on 16 vCPUs (AMD EPYC)."]}